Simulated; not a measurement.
{"film": "amorphous Ga–Zn oxide (Ga:Zn = 2:1)", "defect": "one added H", "method": "Plane-wave PAW DFT in VASP 6.6.1, with the potentials In_d, Ga_d_GW, Zn, O and H, at 450 eV, in a periodic amorphous cell of about 72 metal atoms, made self-consistent at the one k-point (¼, ¼, ¼). Each run begins with a rough one in PBEsol, which in a charged cell gives a BRMIX warning, as it starts from neutral atoms. Every run is a single point at a structure that r²SCAN relaxed in our DFT code, in a cell that a learned potential had quenched. A defect's structure is a minimum from a search about one site. It needn't be the lowest there, nor its charge the stable one. The cell has one defect for about 100 O, and a uniform background cancels any charge. Its O are matched to the perfect film's by the least movement, which also names any vacant site, and a distance from the defect is from the nearest of that site and its H. r²SCAN and LAK are meta-GGAs, and HSE06 is a screened hybrid. A shift is a core electron's binding energy, as XPS sees it, less its element's mean in the perfect cell. An initial-state shift has no hole, and is that of the depth of r²SCAN's 1s level, for the metals too. A shift with the hole comes from the cost in total energy of taking an electron from one atom's O 1s, In 3d, Ga 2p or Zn 2p shell and out of the cell, while the valence electrons relax, without spin, and the atoms and the other core electrons are held. That cost less the 1s level's depth is set against its mean over eight O, or two atoms of that metal, drawn at random from the perfect cell, and the difference is added to the initial-state shift. A defect's cell is aligned with the perfect one on the levels of the half of the atoms that lie furthest from the defect. The atoms described are any hydroxyl's O, the nearest metal to any H on metal and, where electrons are trapped, the nearby metal or pair of metals whose spheres gain most s electrons in r²SCAN. Beside an H, those must also match the metals that hold the electrons in our DFT code. If that leaves no O or no metal, the most changed one is added, which is that within 4 Å whose 1s level the defect moves most, up or down. In, Ga and Zn count as bonded to O within 2.65, 2.35 and 2.5 Å, and to H within 2.45, 2.2 and 2.25, and H to O within 1.3.", "film's_making": "The film is modelled by 8 cubic, periodic and stoichiometric cells of 168 atoms, with no surface and no hydrogen of their own. A learned potential cooled each from a melt, at 10 K/ps from 1,900 to 700 K, at no pressure. r²SCAN relaxed the cells to zero pressure, though a cube keeps a shear stress of about 1 GPa, and aged them: it put a vacancy (neutral, and +2) or a proton at each O, or a hydride beside each metal atom, relaxed, undid that and relaxed again, and kept any form that was over 0.04 eV lower with no O–O or metal–metal bond. A wider search can still find lower ones. A sputtered or ALD film isn't made so, and its structure may differ.", "known_errors": "An initial-state shift can have the wrong sign beside a defect: in our first 450 or so defects, r²SCAN's hole added 0.4 to 1.0 eV at a hydroxyl, and took 0.3 to 1.0 eV from a metal with trapped electrons, 0.2 ± 0.1 from a hydride's metal and 0.1 ± 0.2 from an O beside a vacancy. Beside a charged defect that was alone, with no free carriers, the shifts would be roughly 0.2 eV higher for each positive charge and lower for each negative one, which can be 100% of them, and that isn't added. The few drawn atoms leave the zero of the shifts with a hole unsure by about 0.04 eV, or 8% of a shift of 0.5 eV. In five defects' cells, a cutoff of 600 eV or four k-points moved r²SCAN's shifts by at most 0.01 eV, or 2% of their mean size. Between gases, such shifts were within about 5% of those of PySCF with all electrons, though each metal had only two or three gases. No larger cell was tried, and no second code has repeated a film.", "lab_check": "Against hydroxyls' measured O 1s shifts in eight crystalline hydroxides and oxyhydroxides, r²SCAN's were 14% (0.16 eV) off on average, mostly too small, which passes our bar of 25%. LAK's and HSE06's were 12% off. In amorphous InGaZnO₄, ZnGa₂O₄ and ZnAl₂O₄, seven separations of O 1s from a metal's line, less the same in that metal's own oxide, were 92% (0.23 eV) off in r²SCAN, which misses that bar, though the sources themselves scatter by 0.1 to 0.3 eV. The shifts of metal–metal bonds in GaSe and InSe had the right sign and were 33% too small, but are too few for a test. No shift at a vacancy or a hydride was checked.", "series": "XPS shifts: added H atoms in amorphous Ga–Zn oxide (Ga:Zn = 2:1)", "cell": {"name": "cell 5, site 152", "atoms_with_no_defect": "Ga48 Zn24 O96", "side_Å": 12.79, "film's_density_g/cm³": 5.08}, "charge": "−1", "hydrogen_is": "a hydroxyl", "atoms_within_4_Å_of_the_defect_or_described_below,_by_their_numbers_in_this_cell,_xyz_in_Å": "H 168: 0.00 0.00 0.00; O 89: -0.73 -0.17 0.62; O 144: 0.88 0.15 -1.74; Zn 48: -1.33 -1.69 -0.54; O 107: 0.03 2.22 -0.81; Zn 49: 0.04 -0.11 2.45; Ga 0: -0.80 1.07 -2.16; O 152: 0.43 -2.51 -0.75; Ga 28: -0.85 2.40 0.80; O 131: -2.06 -0.25 -1.69; Ga 41: 1.90 1.74 -0.89; O 128: 1.69 -1.17 1.86; Ga 12: 1.27 -1.59 -2.09; O 121: -0.02 1.84 2.33; Ga 10: 1.19 -2.67 0.90; Zn 50: -3.24 0.52 -0.30; O 151: 3.31 0.66 -0.38; O 166: -2.65 2.13 0.75; Ga 26: -1.47 -1.40 3.63", "about_this_form": ["This form is a minimum in r²SCAN, but not in HSE06. Relaxing it in HSE06 in our DFT code led to another structure, with a move of 0.5 Å. All values here, HSE06's included, are at r²SCAN's structure.", "Its H is bonded as at charge +1, and metals nearby trap the two further electrons. Except in Ga-rich films with no In, such forms nearly always lie over their site's form at +1 in HSE06, even with the Fermi level at the conduction edge.", "The film doesn't go back once this defect is undone, so its changes include a lasting rearrangement."], "atoms": [{"line": "O 1s of atom 89", "is": "a hydroxyl's O", "neighbours_(and_how_many_O_each_metal_has)": "Zn at 1.98 Å (3 O), Zn at 2.00 Å (4 O); H at 0.977 Å", "from_the_defect_Å": 0.98, "in_the_perfect_film": "Ga at 1.82 Å (4 O), Zn at 1.95 Å (4 O), Zn at 2.10 Å (4 O)", "moved_from_there_Å": 1.18, "initial-state_shift_in_r²SCAN_eV": -0.07, "of_which_the_change_from_the_perfect_film_eV": 0.32, "shift_with_the_hole_eV": {"r²SCAN": 0.32, "LAK": 0.43, "HSE06": 0.29}}, {"line": "Ga 2p of atom 26", "is": "a metal with a share of the trapped electrons", "neighbours": "O at 1.87, 1.89 and 1.92 Å; nearest metal Zn at 2.31 Å", "from_the_defect_Å": 4.15, "in_the_perfect_film": "O at 1.82, 1.86, 1.87 and 1.88 Å; nearest metal Zn at 2.82 Å", "moved_from_there_Å": 0.43, "s_electrons_gained_in_r²SCAN": 0.14, "initial-state_shift_in_r²SCAN_eV": -0.7, "of_which_the_change_from_the_perfect_film_eV": -0.51, "shift_with_the_hole_eV": {"r²SCAN": -1.05, "LAK": -1.07, "HSE06": -1.13}}, {"line": "Zn 2p of atom 49", "is": "a metal with a share of the trapped electrons", "neighbours": "O at 1.95, 1.98 and 2.06 Å; nearest metal Ga at 2.31 Å", "from_the_defect_Å": 2.45, "in_the_perfect_film": "O at 1.94, 1.95, 2.02 and 2.10 Å; nearest metal Ga at 2.98 Å", "moved_from_there_Å": 1.11, "s_electrons_gained_in_r²SCAN": 0.11, "initial-state_shift_in_r²SCAN_eV": 0.19, "of_which_the_change_from_the_perfect_film_eV": 0.15, "shift_with_the_hole_eV": {"r²SCAN": -0.4, "LAK": -0.43, "HSE06": -0.47}}], "other_atoms_within_4_Å": {"columns": "the atom (and its neighbours), its distance from the defect in Å, its initial-state shift in r²SCAN, and the change in that from the perfect film, in eV", "rows": ["O 144 (Ga3, was Ga4) 1.96 -0.63 -0.28", "Zn 48 (4 O) 2.21 0.29 0.39", "O 107 (Ga3) 2.37 -0.04 -0.14", "Ga 0 (5 O) 2.54 -0.05 -0.22", "O 152 (Ga2Zn) 2.65 -0.04 -0.06", "Ga 28 (4 O) 2.67 -0.05 -0.11", "O 131 (GaZn2) 2.68 -0.34 -0.19", "Ga 41 (5 O) 2.73 -0.22 -0.14", "O 128 (Ga2Zn) 2.77 0.07 0.11", "Ga 12 (4 O) 2.92 -0.51 -0.20", "O 121 (Ga2Zn) 2.97 -0.07 -0.18", "Ga 10 (4 O) 3.06 -0.25 0.04", "Zn 50 (4 O) 3.29 0.37 -0.01", "O 151 (GaZn2) 3.39 -0.67 -0.42", "O 166 (Ga2Zn) 3.48 0.17 -0.11"]}, "initial-state_shifts_in_r²SCAN_of_the_cell's_95_O_other_than_a_hydroxyl's": {"mean_change_from_the_perfect_film_of_the_8_within_4_Å_eV": -0.16, "greatest_eV": {"here": 0.95, "at_the_same_sites_in_the_perfect_film": 0.9}, "number_over_+0.8_eV": {"here": 1, "at_the_same_sites_in_the_perfect_film": 1}}, "rough_addition_to_the_shifts_beside_the_defect_if_it_were_alone,_with_no_background_or_free_carriers,_as_a_point_charge_in_the_film's_calculated_static_permittivity_eV": -0.26, "mean_seconds_for_one_hole_on_16_vCPUs,_with_the_last_two_starting_from_r²SCAN's_orbitals": {"the start in PBEsol": 337, "r²SCAN": 439, "LAK": 465, "HSE06": 3267}, "run_times": ["r²SCAN ground state, with core levels and field gradients, in VASP, 2 runs (168 to 169 atoms): 482 to 681 s each on 16 vCPUs (AMD EPYC).", "single points with a core hole in r²SCAN, then LAK, then HSE06, in VASP, 3 runs (169 atoms): 4,093 to 4,828 s each on 16 vCPUs (AMD EPYC, Intel Xeon).", "LAK ground state, with core levels and field gradients, in VASP (169 atoms): 840 s on 16 vCPUs (AMD EPYC).", "HSE06 ground state, with core levels and field gradients, in VASP (169 atoms): 4,164 s on 16 vCPUs (AMD EPYC)."]}